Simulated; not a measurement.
{"formula": "AgInCl5", "space_group": "C2/c", "property": "band gap", "method": {"name": "HSE06, without phonons or spin–orbit coupling", "program": "dft", "known_error": "We have no test on such magnets, and in our tests on 44 magnetic insulators of 3d metals HSE06 missed the measured gap by 0.7 eV on average."}, "notes": ["HSE06's band edges were sought on its k-mesh, at points where the ground state's bands lie at or near their edges, and where its own levels pointed to a narrower gap. So a place that symmetry doesn't fix is usually taken from those bands, and is only rough.", "HSE06 with spin–orbit coupling isn't set up here for magnets.", "Spin–orbit coupling, which is left out, may change this gap.", "Coordinates of k are in the reciprocal axes of the conventional cell.", "The remaining notes are on the crystal's structure and ground state.", "r²SCAN+rVV10 can choose the wrong magnetic order, or give one to a crystal that really has none."], "values": {"band_gap_eV": 1.55, "gap_type": "indirect", "valence_top_at": "Γ", "conduction_bottom_at": "zone-boundary point k = (0, 1, 0.5)", "least_direct_gap_eV": 1.63, "least_direct_gap_at": "near k = (0.49, 0, −0.75)", "band_gap_with_spin_orbit_eV": null, "sizes_of_the_largest_moments_within_atomic_spheres_μB": {"Ag": 0.4, "Cl": 0.12}}, "structure": {"cell": {"a": 6.891, "b": 12.016, "c": 9.599, "beta": 114.37}, "sites": [["Ag", "4e", 0, 0.2251, 0.25], ["In", "4c", 0.25, 0.25, 0], ["Cl", "4e", 0, 0.8399, 0.25], ["Cl", "8f", -0.0344, 0.3578, 0.0463], ["Cl", "8f", 0.1685, 0.0932, 0.1384]], "relaxed_in": "r²SCAN+rVV10", "starting_structure": "a calculated one from the Alexandria database"}, "ground_state": {"method": "r²SCAN+rVV10", "program": "dft", "energy_above_hull_meV_per_atom": 61, "band_gap_eV": 0.58, "magnetic_order": "antiferromagnetic"}, "run_times": {"this_property": ["HSE06 single point with band energies (14 atoms, 3×3×3 k-mesh, bands at 6 k-points, spin-polarised): 37 s on 16 vCPUs (AMD EPYC)."]}}